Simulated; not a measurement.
{"material": "amorphous Si₇₈B₂₂ oxynitride with 45% N", "nominal_atomic_percent": {"B": 8.65, "N": 27.3, "O": 33.37, "Si": 30.67}, "how_its_cells_were_made": "The learned potential PET-MAD-S 1.6 cooled 6 melts of about 100 atoms (starting temperature 4000 to 4400 K) at 110 to 120 K/ps, with its pressure corrected to DFT's, to 45% of their starting temperature, and then to 300 K in a few ps. VASP, in r²SCAN+rVV10 without spin, then relaxed each glass's atoms and volume at 0 K. Springs kept the hot anions from pairing. So fast a quench leaves more disorder than a real glass has, and the composition may really crystallise or unmix.", "caution": "Some of these results are doubtful; see the notes after them.", "cell": "Number 6 of 6. One cell's values scatter about the glass's.", "atoms_in_the_cell": {"B": 9, "N": 27, "O": 33, "Si": 30}, "structure": {"method": "A learned potential's quench, last relaxed in r²SCAN+rVV10 by our DFT code.", "cubic_cell_side_angstrom": 10.614, "positions_angstrom": {"B": [[3.97, 8.28, 5.35], [8.94, 10.51, 10.14], [2.75, 9.52, 9.5], [2.74, 1.41, 9.36], [7.12, 8.39, 2.73], [2.5, 7.42, 0.08], [4.52, 6.33, 0.8], [9.48, 5.0, 5.32], [6.43, 3.86, 5.16]], "N": [[9.13, 3.78, 6.07], [0.36, 0.09, 1.83], [8.06, 3.21, 8.94], [10.51, 1.71, 8.34], [2.08, 8.8, 10.58], [3.11, 0.19, 6.43], [9.43, 2.65, 2.81], [1.17, 2.96, 6.09], [2.43, 8.16, 5.67], [2.73, 3.78, 3.98], [0.6, 6.4, 7.19], [10.01, 2.62, 0.37], [5.22, 5.78, 1.72], [2.08, 0.16, 9.13], [10.33, 5.35, 1.72], [10.27, 10.06, 9.92], [8.39, 5.65, 7.93], [7.3, 3.1, 4.26], [3.88, 7.04, 10.44], [2.58, 2.45, 8.34], [7.26, 5.47, 10.47], [0.03, 4.95, 4.45], [1.85, 6.54, 3.08], [0.78, 10.29, 4.69], [8.94, 0.92, 5.41], [8.42, 0.34, 0.82], [3.82, 9.04, 8.67]], "O": [[9.91, 7.4, 3.56], [7.32, 7.55, 1.66], [7.39, 3.11, 1.16], [4.09, 2.96, 1.83], [0.06, 4.09, 8.61], [1.68, 6.36, 0.24], [6.19, 9.54, 7.79], [6.72, 9.68, 2.52], [4.85, 1.0, 7.81], [5.35, 4.59, 4.67], [2.68, 5.3, 5.77], [6.59, 3.9, 6.54], [7.9, 8.0, 9.23], [10.0, 6.34, 9.75], [7.36, 7.98, 4.01], [0.43, 10.0, 7.06], [7.71, 5.13, 2.61], [8.65, 6.09, 5.35], [8.17, 10.59, 9.02], [9.22, 8.78, 5.66], [2.49, 1.22, 3.12], [5.72, 1.1, 1.24], [3.54, 1.47, 10.44], [6.28, 9.59, 10.48], [2.38, 9.24, 2.94], [4.17, 7.73, 4.12], [3.35, 6.6, 7.78], [4.84, 8.92, 6.08], [1.44, 3.22, 1.81], [10.44, 8.02, 1.08], [5.81, 6.75, 8.54], [4.12, 2.93, 6.13], [5.52, 3.2, 10.14]], "Si": [[0.27, 6.14, 3.22], [4.33, 7.38, 8.81], [7.05, 3.76, 10.29], [4.62, 9.99, 7.39], [0.47, 0.15, 8.6], [6.86, 6.0, 1.49], [10.53, 3.66, 1.66], [0.1, 6.52, 0.54], [1.47, 10.58, 3.15], [4.76, 2.21, 0.57], [9.68, 2.82, 9.33], [9.68, 1.28, 1.51], [8.8, 2.46, 4.95], [0.55, 9.4, 0.61], [1.04, 2.85, 7.69], [6.75, 10.5, 1.12], [2.14, 6.64, 6.72], [2.57, 7.81, 3.7], [9.91, 10.25, 5.56], [7.82, 3.52, 2.67], [10.13, 5.77, 8.24], [2.73, 2.76, 2.67], [7.07, 9.4, 9.07], [1.42, 4.15, 5.03], [1.83, 9.86, 5.98], [7.99, 4.09, 7.35], [7.36, 6.48, 9.06], [3.88, 4.16, 5.14], [3.57, 1.74, 7.07], [8.77, 7.57, 4.68]]}}, "density": {"method": "The volume that VASP's r²SCAN+rVV10 gave after the learned potential's quench.", "known_error": "It was 4% from the measured density (root mean square) in 45 oxide glasses and dense films.", "g_per_cm3": 2.56}, "thermal_conductivity": {"method": "Calculated by the harmonic theory of Allen and Feldman, in r²SCAN+rVV10 without spin, by our plane-wave PAW DFT code. That relaxed the cell's atoms again at its volume, to 0.003 eV/Å, and found its force constants by perturbation theory, at 500 eV and Γ. They were interpolated to 4×4×4 wavevectors, with the long-ranged forces of the Born charges. A mode's diffusivity sums its couplings to the others by the heat flux, and we gave that sum's delta function a Gaussian's standard deviation of 1.8 meV, which is four spacings of the lower half of the modes. The modes have Bose–Einstein statistics, and the structure is frozen at every temperature. Anharmonicity, the long free paths of sound waves, any electrons' heat and a film's interfaces are left out.", "known_error": "It usually reads low, and it failed its check on films. For about 55 bulk oxide glasses at room temperature, it gave a median 0.8 of the measured value, and 0.65 to 1.1 for eight in ten. About a quarter of those were measured as diffusivities, which we multiplied by our own heat capacities. For 19 oxide and nitride films the median was 0.8 too, but that range was 0.5 to 1.6, and it predicted the changes between one laboratory's films no better than assuming none. In–Zn and In–Ga–Zn oxides read 0.45 to 0.75, and no oxide of Hf or Zr could be checked. Other temperatures are nearly unchecked, and the cold values can be much lower still, as Si₃N₄'s was at 100 K.", "at_300_k_w_per_m_k": 0.972, "along_x_y_and_z_at_300_k_w_per_m_k": [0.924, 1.05, 0.945], "by_temperature_w_per_m_k": {"100 K": 0.399, "150 K": 0.607, "200 K": 0.764, "250 K": 0.882, "300 K": 0.972, "400 K": 1.1, "500 K": 1.17, "600 K": 1.22}}, "dielectric_response": {"method": "Perturbation theory in r²SCAN+rVV10 by our DFT code, on a shifted 2×2×2 mesh, with the ions' part from the harmonic modes at Γ. One soft mode can dominate that part in a cell.", "known_error": "These weren't themselves checked against measurements. In 356 oxide cells both constants were a median 2% above those of a method in VASP, whose static constant erred by about 25% against measured oxides. That one was 1.6 to 1.8 times too high for five of nine films with much La or Zr, and only 0.4 to 0.6 of the four highest measured constants, those of Nb₂O₅, SrTa₂O₆, LaLuO₃ and a bismuth borate.", "electronic_dielectric_constant": 2.97, "static_dielectric_constant": 5.75, "mean_born_charges_e": {"B": 2.01, "N": -2.09, "O": -1.79, "Si": 3.25}}, "notes_on_the_results": {"caution": ["In this cell, as last relaxed in r²SCAN+rVV10 by our DFT code, boron has only two neighbours within 2 Å at 1 of 9 sites. The learned potential's fast quench often leaves such atoms, which a real glass needn't have. In r²SCAN+rVV10, cells with them typically have a harmonic mode at 1,800 to 2,100 cm⁻¹, which cells without them lack."]}, "run_times": ["r²SCAN+rVV10 relaxation, perturbation theory with a field and Allen–Feldman sums in our DFT code (99 atoms): 233 s on 16 vCPUs (AMD EPYC)."]}